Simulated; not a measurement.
{"formula": "Y4Si2O7S3", "space_group": "I4_1/amd", "property": "large polarons", "method": {"name": "r²SCAN, by Fröhlich's model and Feynman's solution of it, from the band masses, the Born charges and the vibrations at Γ", "program": "dft", "known_error": "In our tests on six simple semiconductors and halides, the electrons' coupling lay within 20% of the value that follows from measurements in five (listed by Devreese, arXiv:cond-mat/0004497) and was half of it in CuCl (whose measured phonon we took from memory), and holes, edges of d or f bands and compounds of Pb, Bi or Po weren't tested."}, "notes": ["Masses are in electron masses, at the polar phonons' energy from each band edge, and α is the Fröhlich coupling. The model leaves out short-range forces, which can trap a carrier whatever its α.", "Here k is in the reciprocal vectors of the cell that is given.", "The remaining notes are on the crystal's structure and ground state.", "The gap in r²SCAN is typically 20 to 30% too narrow, by our tests."], "caution": "Some of these results are doubtful; see the notes after them.", "values": {"electron_frohlich_coupling": null, "electron_polaron_binding_meV": null, "electron_polaron_mass_m_e": null, "hole_frohlich_coupling": null, "hole_polaron_binding_meV": null, "hole_polaron_mass_m_e": null, "mean_longitudinal_polar_phonon_meV": null}, "structure": {"origin_choice": 2, "cell": {"a": 11.674, "c": 13.638}, "sites": [["Y", "16g", 0.1718, 0.4218, 0.875], ["Y", "16h", 0, 0.0136, 0.3409], ["Si", "16h", 0, 0.1249, 0.0961], ["O", "8e", 0, 0.25, 0.1482], ["O", "16h", 0, 0.0178, 0.1738], ["O", "32i", 0.1224, 0.1089, 0.0415], ["S", "4a", 0, 0.75, 0.125], ["S", "4b", 0, 0.25, 0.375], ["S", "16f", 0.3535, 0, 0]], "relaxed_in": "r²SCAN", "starting_structure": "a measured one from the Crystallography Open Database"}, "ground_state": {"method": "r²SCAN", "program": "dft", "energy_above_hull_meV_per_atom": 0, "magnetic_order": "none"}, "notes_on_the_results": {"notes": ["A vibration at Γ is imaginary, at 24i cm⁻¹, so the crystal would distort. That vibration's kinetic energy is 48% S and 45% Y.", "ε∞ is 4.74. What follows is for the undistorted crystal, and leaves out any vibration that stays imaginary with the long wave's own field. By the others, 1/ε∞ − 1/ε₀, as a mean over directions, is 0.157. The longitudinal polar modes that screen most lie between 22 and 111 meV. One mean stands for them only roughly. Of all this, only ε∞ counts as a value.", "Electrons, at Γ: the conductivity mass is 1.5, and α uses ⟨√m⟩² = 1.6. Summed over the polar modes, α is 3.46, and with a mean phonon of 48 meV the length √(ħ/2mω) is 7.1 Å. The polaron is bound by 175 meV, and its mass is 3.4. None of these numbers for the electrons counts as a value, since the crystal would distort.", "Holes, at Γ: the conductivity mass is 1.3, and α uses ⟨√m⟩² = 1.3. Summed over the polar modes, α is 3.07, and with a mean phonon of 48 meV the length √(ħ/2mω) is 7.9 Å. The polaron is bound by 155 meV, and its mass is 2.4. None of these numbers for the holes counts as a value, since the crystal would distort, and since in r²SCAN another valley at a point near k = (0, 0, 0.69), or a flat stretch of the band, lies within 0.05 eV of their edge, and the model leaves that out."]}, "run_times": {"this_property": ["r²SCAN DFPT Γ-point phonons, permittivity and Born charges with their ground state (64 atoms, 16 k-points, further k-points of its own for the field's response): 3.7 min on 16 vCPUs (AMD EPYC).", "r²SCAN single point with band energies, 4 runs (64 atoms, 16 k-points): from 9 s (bands at 5 k-points) to 42 s (bands at 49 k-points) on 16 vCPUs (AMD EPYC), summing to 79 s.", "Together these used 81 vCPU-minutes."]}}